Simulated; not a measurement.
{"material": "amorphous SiO₂/largely crystalline HfO₂ with an oxide layer of Mg, at 3.6×10¹⁴ cations/cm²", "family": "thinner and thicker dipole layers between amorphous silica and largely crystalline hafnia", "design": {"dopant": "Mg", "codopant": null, "share": 50, "cations": 4}, "added_cations_1e14_per_cm2": {"Mg": 3.63}, "method": "Learned potentials made this structure. NEP89 quenched the two films, and PET-MAD relaxed them, and then, with every mass set to 25 u, melted the middle of the stack at 5000 K, held it at 3200 K for 4.5 ps, cooled it to 1400 K in 9 ps and then to 100 K, and relaxed it. r²SCAN at 500 eV (PAW, Γ point, dipole correction) then relaxed it for up to 12 steps, towards 0.12 eV/Å. Atoms tagged 0 stayed where the potentials put them, and those tagged 2 moved as one body. The undoped stacks' and crystalline oxides' values were calculated beforehand in the DFT code, with the same PAW files. A threshold shift is the vacuum step of a blank, which is the same stack with a layer of HfO₂, less this stack's. The blank's layer has as many cations as this one. What HSE06 adds to the blank is taken from a blank with eight. No cell was tested for whether bonds still join the silica to the hafnia.", "check_against_measurements": "At this dose the method failed its check. With La, Al and Y, mean shifts from the blank were 0.165 V off, where predicting no shift gives 0.166, though the three came out in the measured order. From the stack with no layer, which wasn't the check's zero, they were 0.05 V off. The measured values were interpolated or scaled from other doses, and the other elements and quantities are unchecked at this one. Measured with Mg alone, in other stacks: −0.2 V (Ritzenthaler et al., ICICDT 2015) and −0.5 V (Sato et al., VLSI Symposium 2008), both at unknown doses.", "limits": "There is no silicon channel, gate metal or fixed charge, and the layer was put at the interface by hand. The potentials have no explicit long-range electrostatics. PET-MAD's energies favour large dipoles more than r²SCAN's do, so it probably exaggerates differences between layers. The slab's free faces can set its gap. The melt's height is fixed by an assumed volume for each oxide, which the added thickness mostly repeats.", "note": "This is one small glass. Its step scatters from glass to glass by 0.6 to 1.2 V, depending on the layer, so only the mean of many is a prediction. A state's shares are as the DFT code divides it among the atoms, and another division would give other shares.", "zero_of_the_shifts": "The blank only adds HfO₂ to HfO₂, which should shift nothing, yet its vacuum step lies 0.21 ± 0.05 V from that of the stack with no layer, for an unknown cause. So the zero of these shifts is unsure by about that much, and those from the blank were mostly more negative than the measured ones.", "threshold_shift_of_all_cells_V": {"mean": -0.235, "standard_error": 0.078, "cells": 127, "mean_from_the_stack_with_no_layer": -0.021}, "r2SCAN": {"vacuum_step_hafnia_less_silica_eV": 0.43, "slab_gap_eV": 3.37, "highest_filled_state_shares": {"Si": 0.0, "O": 0.95, "Hf": 0.05, "Mg": 0.0}, "lowest_empty_state_shares": {"Si": 0.27, "O": 0.63, "Hf": 0.01, "Mg": 0.09}, "threshold_shift_V": -1.611, "largest_force_left_eV_per_angstrom": 0.1, "dopants": {"Mg": {"effective_coordination_number": 3.61, "oxygen_bond_angstrom": 1.974, "share_of_its_oxygens_on_Si": 0.9, "share_of_its_oxygens_on_Hf": 0.2}}, "Si_O_Si_bridges": 39, "oxygens_on_one_Si": 18, "O_O_bonds": 0}, "structure_from_the_learned_potentials": {"cell_angstrom": [10.5, 10.5, 27.0], "elements": "Si O O O O O O O O O Si Si O Si O O O O O Si O O Si Si Si O O Si O O O O O Si Si Si Si O O O Si O Si O O Si O Si O O O O O O O Si Si O O Si O Si Si O O Si O O O O O Si Hf Hf O Hf Hf O O O Hf O Hf O O O O O O O O O O O Hf Hf O O O O O O O O O O O Hf O O O Hf O Hf Hf O Hf O O Hf O Hf Hf O O Hf O O Hf O O Hf Hf O Hf O O O Hf O Hf O O Hf O Mg O Mg Mg O Mg O", "tags": "01001000000011111010000110011010001111010101011010101011001001100001111011121212221222222221112211222112122112121211121212221112211121211112122111111111", "positions_angstrom": [[1.001, 0.464, 6.089], [9.788, 7.522, 11.95], [0.733, 9.462, 5.463], [10.414, 1.648, 5.748], [4.777, 5.075, 10.962], [9.079, 9.995, 8.426], [3.467, 5.588, 7.302], [7.79, 6.24, 5.101], [2.524, 7.428, 5.476], [0.857, 7.606, 7.414], [3.625, 1.691, 6.553], [9.263, 5.832, 5.684], [5.946, 2.955, 12.079], [0.016, 0.693, 11.784], [2.978, 1.68, 13.281], [10.402, 2.005, 12.718], [8.29, 6.779, 13.939], [1.061, 4.887, 7.651], [9.224, 10.265, 12.047], [0.24, 6.236, 8.044], [2.949, 3.075, 7.04], [9.174, 3.035, 7.781], [0.988, 7.881, 5.812], [6.956, 5.539, 17.274], [3.121, 5.269, 10.734], [4.939, 6.402, 5.153], [7.831, 2.153, 5.723], [7.741, 9.786, 11.691], [10.449, 6.298, 9.606], [4.55, 7.909, 7.233], [5.056, 1.745, 10.015], [6.599, 3.22, 7.781], [0.977, 0.293, 7.695], [2.572, 4.368, 7.914], [6.414, 1.949, 10.932], [0.134, 10.281, 8.988], [9.765, 6.564, 13.251], [7.636, 9.004, 10.264], [10.41, 6.859, 5.091], [7.027, 6.323, 11.719], [3.802, 6.824, 6.268], [7.737, 2.411, 10.04], [9.294, 2.764, 6.157], [7.502, 4.884, 9.68], [5.089, 1.95, 5.885], [6.197, 5.722, 10.447], [2.832, 4.264, 9.482], [7.906, 3.385, 8.758], [1.046, 9.083, 9.617], [3.947, 0.714, 7.786], [1.316, 10.362, 12.328], [9.305, 6.053, 7.308], [0.088, 0.927, 10.162], [6.349, 5.993, 7.263], [9.834, 5.111, 12.486], [2.165, 0.298, 13.684], [7.565, 9.588, 8.757], [6.233, 4.165, 5.326], [0.514, 6.759, 14.26], [6.339, 5.727, 5.656], [6.504, 0.295, 8.531], [4.935, 0.42, 9.042], [6.954, 7.265, 13.161], [2.498, 0.951, 5.641], [7.126, 8.416, 7.738], [6.422, 2.822, 6.194], [9.533, 4.225, 5.432], [5.538, 7.223, 13.88], [5.672, 6.928, 9.501], [1.104, 0.516, 14.939], [4.433, 9.595, 9.733], [5.906, 7.376, 7.968], [1.88, 0.037, 17.299], [8.917, 1.01, 18.024], [6.764, 0.546, 11.6], [8.95, 6.931, 21.48], [3.972, 4.751, 16.142], [1.946, 8.185, 19.896], [5.682, 9.695, 15.621], [1.949, 0.21, 20.09], [3.698, 9.597, 20.379], [5.448, 8.185, 19.898], [9.634, 4.499, 16.481], [0.202, 5.781, 21.903], [3.698, 2.974, 21.85], [8.949, 5.458, 20.094], [0.199, 8.221, 21.852], [5.447, 2.934, 19.894], [7.195, 2.973, 21.85], [7.198, 8.223, 21.855], [3.7, 0.534, 21.904], [3.775, 3.76, 18.12], [5.27, 2.181, 16.098], [3.23, 9.593, 13.906], [3.699, 4.346, 20.379], [0.199, 9.596, 20.382], [8.985, 2.581, 16.614], [7.878, 5.121, 15.993], [0.199, 2.973, 21.848], [7.198, 0.534, 21.909], [1.949, 2.936, 19.894], [1.917, 4.898, 16.53], [0.066, 4.229, 18.253], [3.699, 5.783, 21.906], [3.408, 6.608, 15.423], [8.948, 8.185, 19.898], [5.451, 0.21, 20.09], [9.69, 1.648, 14.887], [4.331, 4.142, 14.332], [5.448, 5.46, 20.091], [2.292, 8.739, 16.351], [7.198, 9.596, 20.384], [2.753, 1.821, 16.78], [1.95, 6.93, 21.478], [4.832, 1.832, 17.998], [7.841, 1.524, 14.258], [6.762, 0.856, 15.785], [8.948, 0.209, 20.095], [7.179, 4.365, 18.328], [5.449, 1.681, 21.478], [6.857, 1.408, 17.818], [8.948, 1.681, 21.479], [5.448, 6.931, 21.48], [7.197, 5.784, 21.904], [3.698, 0.061, 18.249], [4.334, 8.42, 15.009], [7.716, 9.685, 18.28], [0.199, 0.534, 21.904], [1.95, 1.683, 21.477], [0.503, 1.516, 17.896], [10.203, 6.734, 16.942], [1.455, 6.933, 15.995], [7.197, 4.347, 20.379], [0.08, 9.574, 18.208], [0.2, 4.346, 20.378], [2.53, 4.419, 12.013], [5.432, 5.771, 16.821], [8.868, 0.134, 16.187], [8.949, 8.212, 17.866], [1.951, 5.461, 20.087], [1.749, 3.183, 17.834], [3.695, 8.224, 21.849], [8.948, 2.935, 19.895], [4.09, 3.202, 12.75], [2.635, 6.794, 10.512], [9.004, 5.891, 10.862], [7.163, 8.816, 12.8], [0.625, 3.801, 13.01], [2.967, 8.51, 9.419], [0.008, 3.592, 14.89], [0.785, 7.614, 10.825], [7.483, 6.976, 17.772]]}, "structure_after_r2SCAN": {"cell_angstrom": [10.5, 10.5, 27.0], "elements": "Si O O O O O O O O O Si Si O Si O O O O O Si O O Si Si Si O O Si O O O O O Si Si Si Si O O O Si O Si O O Si O Si O O O O O O O Si Si O O Si O Si Si O O Si O O O O O Si Hf Hf O Hf Hf O O O Hf O Hf O O O O O O O O O O O Hf Hf O O O O O O O O O O O Hf O O O Hf O Hf Hf O Hf O O Hf O Hf Hf O O Hf O O Hf O O Hf Hf O Hf O O O Hf O Hf O O Hf O Mg O Mg Mg O Mg O", "tags": "01001000000011111010000110011010001111010101011010101011001001100001111011121212221222222221112211222112122112121211121212221112211121211112122111111111", "positions_angstrom": [[1.001, 0.464, 6.089], [9.946, 7.276, 12.073], [0.733, 9.462, 5.463], [10.414, 1.648, 5.748], [4.852, 5.029, 10.922], [9.079, 9.995, 8.426], [3.467, 5.588, 7.302], [7.79, 6.24, 5.101], [2.524, 7.428, 5.476], [0.857, 7.606, 7.414], [3.625, 1.691, 6.553], [9.263, 5.832, 5.684], [6.102, 2.918, 12.055], [0.19, 0.509, 11.726], [3.233, 1.307, 13.078], [10.628, 1.759, 12.728], [8.431, 6.633, 13.993], [1.061, 4.887, 7.651], [9.392, 10.063, 11.915], [0.24, 6.236, 8.044], [2.949, 3.075, 7.04], [9.174, 3.035, 7.781], [0.988, 7.881, 5.812], [7.25, 5.135, 17.187], [3.183, 5.202, 10.768], [4.939, 6.402, 5.153], [7.831, 2.153, 5.723], [7.851, 9.692, 11.686], [10.458, 6.288, 9.608], [4.55, 7.909, 7.233], [5.104, 1.689, 10.081], [6.599, 3.22, 7.781], [0.977, 0.293, 7.695], [2.572, 4.368, 7.914], [6.528, 1.877, 10.935], [0.149, 10.239, 8.973], [9.89, 6.269, 13.332], [7.646, 8.953, 10.242], [10.41, 6.859, 5.091], [7.156, 6.256, 11.695], [3.802, 6.824, 6.268], [7.794, 2.346, 9.988], [9.294, 2.764, 6.157], [7.545, 4.84, 9.654], [5.089, 1.95, 5.885], [6.266, 5.7, 10.444], [2.865, 4.253, 9.472], [7.906, 3.385, 8.758], [1.034, 9.015, 9.588], [3.947, 0.714, 7.786], [1.491, 10.086, 12.133], [9.305, 6.053, 7.308], [0.189, 0.892, 10.133], [6.349, 5.993, 7.263], [9.829, 4.836, 12.527], [2.391, -0.05, 13.5], [7.565, 9.588, 8.757], [6.233, 4.165, 5.326], [0.714, 6.262, 14.277], [6.339, 5.727, 5.656], [6.504, 0.295, 8.531], [4.94, 0.411, 9.047], [7.127, 7.143, 13.177], [2.498, 0.951, 5.641], [7.126, 8.416, 7.738], [6.422, 2.822, 6.194], [9.533, 4.225, 5.432], [5.708, 7.034, 13.866], [5.735, 6.915, 9.508], [1.333, 0.169, 14.723], [4.462, 9.577, 9.728], [5.906, 7.376, 7.968], [2.237, -0.567, 17.412], [9.199, 0.415, 17.95], [6.904, 0.48, 11.601], [9.333, 6.345, 21.417], [4.367, 4.159, 16.124], [2.329, 7.599, 19.833], [5.763, 9.523, 15.52], [2.332, -0.376, 20.027], [4.082, 9.011, 20.316], [5.831, 7.599, 19.835], [9.64, 3.925, 16.676], [0.585, 5.195, 21.84], [4.081, 2.388, 21.788], [9.332, 4.872, 20.031], [0.582, 7.635, 21.789], [5.83, 2.348, 19.831], [7.578, 2.387, 21.787], [7.581, 7.637, 21.792], [4.083, -0.052, 21.841], [4.089, 3.185, 18.112], [5.592, 2.022, 16.125], [3.393, 9.193, 13.737], [4.082, 3.76, 20.316], [0.582, 9.01, 20.319], [9.066, 2.013, 16.596], [8.072, 4.757, 15.829], [0.582, 2.387, 21.786], [7.581, -0.052, 21.846], [2.332, 2.35, 19.831], [2.35, 4.32, 16.474], [0.442, 3.668, 18.222], [4.082, 5.197, 21.844], [3.762, 6.157, 15.457], [9.331, 7.599, 19.835], [5.834, -0.376, 20.027], [9.981, 1.204, 14.881], [4.443, 3.743, 14.21], [5.831, 4.874, 20.028], [2.547, 8.258, 16.251], [7.581, 9.01, 20.321], [3.167, 1.171, 16.824], [2.333, 6.344, 21.415], [5.126, 1.275, 17.971], [8.153, 1.119, 14.156], [7.013, 0.586, 15.68], [9.331, -0.377, 20.032], [7.825, 3.964, 18.162], [5.832, 1.095, 21.415], [7.086, 0.808, 17.742], [9.332, 1.095, 21.416], [5.831, 6.345, 21.417], [7.58, 5.198, 21.841], [4.079, -0.607, 18.243], [4.451, 8.127, 15.015], [8.104, 9.14, 18.23], [0.582, -0.052, 21.842], [2.333, 1.097, 21.414], [0.794, 0.976, 17.693], [10.561, 6.14, 16.978], [1.795, 6.314, 15.959], [7.58, 3.761, 20.316], [0.437, 9.021, 18.167], [0.583, 3.76, 20.316], [2.628, 4.283, 12.006], [5.678, 5.226, 17.002], [9.133, -0.361, 16.081], [9.333, 7.649, 17.802], [2.334, 4.875, 20.024], [2.077, 2.626, 17.737], [4.078, 7.638, 21.786], [9.331, 2.349, 19.832], [4.173, 2.953, 12.578], [2.676, 6.734, 10.583], [9.099, 5.751, 10.919], [7.335, 8.699, 12.808], [0.651, 3.599, 13.154], [2.981, 8.498, 9.616], [0.169, 3.189, 15.044], [0.81, 7.577, 10.866], [7.759, 6.568, 17.677]]}, "run_times": ["melt and quench of 2 cells with the learned potential PET-MAD, 64 runs (152 atoms): 2,771 to 5,399 s each on 4 vCPUs (AMD EPYC, Intel Xeon).", "r²SCAN relaxation, 128 runs (152 atoms): 72 to 537 s each on 16 vCPUs (AMD EPYC, Intel Xeon).", "HSE06 single point, 4 runs (152 atoms): 340 to 747 s each on 16 vCPUs (AMD EPYC, Intel Xeon)."]}